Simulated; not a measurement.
{"formula": "Mg3HgS4", "space_group": "Pmn2_1", "property": "point defect", "of": {"defect": "interstitial Mg"}, "method": {"name": "r²SCAN supercell at one k-point, searched from several starting structures in PBEsol, corrected for its size, and set against HSE06's band edges", "program": "VASP 6.6.1, with our DFT code for the band edges and the permittivity, and pydefect 0.10.1 for the correction", "known_error": "This sort of defect wasn't checked systematically, but donors' levels deeper than 0.1 eV were 0.4 eV from measured ones on average, and anion vacancies' 0.6 eV; formation energies were 0.5 eV off for Schottky and Frenkel pairs, nearly all in halides, and a like calculation of neutral oxygen vacancies was 0.8 eV off."}, "notes": ["Charges from +2 to 0 were calculated, in a supercell of 48 atoms whose images lie 9.6 Å apart. There, at one mean-value k-point, away from Γ, VASP relaxed seven defect structures with PBEsol, and then, with r²SCAN, the best at each charge that the defect held. A relaxation stops, often at its first step in the second functional, once it is predicted to gain under 4 meV more in the first or 8 meV in the second, and that gain is counted. One that runs out of steps may have up to 50 meV left. The size correction (after Kumagai and Oba) uses a static permittivity of 8.0 to 8.7 by axis.", "Only its likeliest places were calculated, so a lower one may have been missed. Only the nearest neighbours are listed, so longer bonds may be left out. HSE06 often makes so wide a gap too narrow, by a few tenths of an eV or, in the widest, by over 2 eV, so levels may lie further from one edge or both than is given, and one just inside the true gap may be missed. The edges' error also passes into the formation energies of charged states, and of those with a shallow or localised carrier.", "The remaining notes are on the crystal's structure and ground state.", "The gap in r²SCAN is typically 20 to 30% too narrow, by our tests."], "caution": "Some of these results are doubtful; see the notes after them.", "values": {"host_band_gap_eV": 3.22, "stable_charges": [2, 0], "further_charges_may_be_stable": true, "transition_levels": [{"charges": "+2/0", "above_valence_band_eV": 2.03, "below_conduction_band_eV": 1.19}], "formation_energy_with_fermi_level_at_valence_band_top_eV": {"+2": -1.33, "+1": 0.92, "0": 2.72}, "formation_energy_with_fermi_level_in_mid_gap_eV": 1.89, "growth_for_these_energies": {"favours_the_defect": "most", "chemical_potentials_from_elements_at_0_K_eV": {"Mg": -2.87}, "in_equilibrium_with": ["the phases into which the crystal would decompose, in its place", "elemental Hg", "solid HgS from the Materials Project", "solid MgS from the Materials Project"]}, "opposite_growth": {"chemical_potentials_from_elements_at_0_K_eV": {"Mg": -3.35}, "in_equilibrium_with": ["the phases into which the crystal would decompose, in its place", "elemental S", "solid MgS from the Materials Project"], "adds_to_formation_energy_eV": 0.48}, "capture_of_a_carrier": {"charge_before": 0, "captures": "hole", "zero_phonon_line_eV": 1.8, "relaxation_energy_eV": 1.07, "mean_phonon_energy_meV": 24, "huang_rhys_factor": 45.4, "classical_barrier_to_nonradiative_capture_eV": 0.13, "emission_peak_if_radiative_eV": 0.74, "emission_width_at_300_K_eV": 0.57}}, "structure": {"cell": {"a": 8.114, "b": 7.025, "c": 6.585}, "sites": [["Mg", "2a", 0, 0.1684, 0], ["Mg", "4b", 0.2501, 0.6662, 0.0005], ["Hg", "2a", 0, 0.8333, 0.4975], ["S", "2a", 0, 0.1791, 0.6277], ["S", "2a", 0, 0.8351, 0.1064], ["S", "4b", 0.2413, 0.3389, 0.1282]], "relaxed_in": "r²SCAN", "starting_structure": "a calculated one from the Alexandria database"}, "ground_state": {"method": "r²SCAN", "program": "our DFT code", "energy_above_hull_meV_per_atom": 29, "magnetic_order": "none"}, "notes_on_the_results": {"notes": ["Aligned by the mean electrostatic potential, HSE06's valence-band top lies 0.41 eV below r²SCAN's, and its conduction-band bottom 0.14 eV above r²SCAN's, whose gap is 2.67 eV with the supercell's settings. These values leave out spin–orbit coupling, which hardly changes the ground state's gap. Unless it is said below, a deep level stays put while those edges move, so its depth changes by that edge's shift.", "The level (+2/0) takes more than one electron at once (negative U), and there the charge +1 lies 0.22 eV higher.", "At a charge of +2, it has 6 S at 2.51 to 2.91 Å and 3 Mg at 2.92 Å. At a charge of 0, it has 3 S at 2.44 Å and 1 Hg at 2.58 Å, and one S atom has moved 1.5 Å towards it.", "These energies put the crystal 29 meV per atom above its competing phases of other formulas, which is within the functional's error, so it is taken as level with them, which narrows the chemical potentials' range or fixes them. From its element at 0 K, whatever else that would form, it costs 2.87 eV less.", "At a charge of 0 the defect can capture a hole from the valence-band top, which frees 1.80 eV. The atoms then move, by 10.9 amu^½ Å in mass-weighted distance, and give 1.07 eV to phonons, so the emission peaks at 0.74 eV. Of that relaxation, 0.15 eV is the correction for the cell's size, mostly for the ions' polarisation beyond it. The motion and its forces are only those within the cell. By the forces that set off that motion, the phonons' mean energy is 24 meV, and so the Huang–Rhys factor is 45. That makes the band 0.37 eV wide at half its height in the cold, and 0.57 eV at 300 K. The two states' parabolas cross 0.13 eV up, which is the classical barrier to capture without light. Any error in HSE06's gap passes into these energies. This capture is at the level (+1/0), 1.80 eV above the valence-band top and 1.42 eV below the conduction-band bottom. That isn't among the levels above, since the state at a charge of +1 misses being stable by 0.22 eV where it comes nearest. In that state, with one unpaired electron and 69% of the atoms' spin on one Hg and one S, it has 5 S at 2.53 to 2.88 Å, 1 Hg at 2.84 Å and 2 Mg at 3.06 Å, and one Hg atom has moved 0.9 Å away from it. Stiff modes rule the phonons' mean energy, so the Huang–Rhys factor is a lower bound. The hole is taken from its band's edge, though by this method it first traps itself in this crystal, by 0.28 eV, which would lower the zero-phonon line by as much. In our tests in GaN, this method's emission peaks were 0.15 to 0.9 eV too low.", "At a charge of 0 at least one starting structure didn't settle, or rearranged the whole cell, and is left out. No run was made at a negative charge, since the search stops where PBEsol shows no level of the defect's own for more electrons, so such a state isn't ruled out.", "With the Fermi level less than 0.67 eV above the valence-band top its energy is below zero, so it would form until it had pushed the Fermi level back."]}, "run_times": {"this_property": ["Our DFT code, r²SCAN single point (16 atoms, 36 k-points): 15 s on 4 vCPUs (AMD EPYC).", "Our DFT code, HSE06 single point (16 atoms, 36 k-points): 96 s on 16 vCPUs (AMD EPYC).", "Our DFT code, r²SCAN single point with band energies (16 atoms, 54 k-points, bands at 4 k-points): 17 s on 4 vCPUs (AMD EPYC).", "Our DFT code, r²SCAN DFPT Γ-point phonons, permittivity and Born charges with their ground state (16 atoms, 48 k-points, further k-points of its own for the field's response): 66 s on 16 vCPUs (AMD EPYC).", "pydefect, finite-size charge corrections, 9 runs: 2 to 3 s each on 4 vCPUs, summing to 20 s.", "Its runs, timed or not, include those on the perfect crystal, and any on an element, but not those behind its hull of competing phases."]}}